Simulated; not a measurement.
{"formula": "CuCrP2Se6", "space_group": "C2", "property": "relaxed structure and formation energy", "method": {"name": "r²SCAN+rVV10", "program": "dft", "known_error": "On layered crystals in our tests, it missed measured formation enthalpies by 0.08 eV per atom and volumes by 1.9% on average. Its competing phases and elements may have used any of our builds. Put on one zero, their energies agreed within 0.13 meV per atom in nine of ten, but about one magnetic run in fifty ended in another state."}, "notes": ["A learned potential took the relaxation's first steps, and DFT finished it. No distortion of lower symmetry was looked for, except any that an order of spins or orbitals brings, so the crystal may be unstable against one.", "The hull is built from a list of measured and predicted phases of these elements, in the same method. Most of those were relaxed by a learned potential and then loosely by DFT, which in a few left the potential's cell as it was.", "In our tests the cohesive energies of 22 transition metals missed by 0.4 eV per atom on average, and a compound carries its elements' errors in proportion.", "A label such as Se1 counts that element's sites, in the structure's order.", "Through its 6 Se, Cu shares edges with 3 Cr, and corners with 6 P. Through its 6 Se, Cr shares edges with 3 Cu, and corners with 6 P. Through its 3 Se, P shares corners with 3 Cu and 3 Cr.", "Our list of phases has no other structure of this formula, so none was compared.", "The relaxed crystal is itself among the listed phases, one from the Materials Project.", "Without a U, the gap in r²SCAN+rVV10 of a compound with moments on an open d shell can be several times too narrow.", "r²SCAN+rVV10 can choose the wrong magnetic order, or give one to a crystal that really has none."], "caution": "Some of these results are doubtful; see the notes after them.", "structure": {"cell": {"a": 6.205, "b": 10.751, "c": 6.946, "beta": 106.89}, "sites": [["Cu", "2a", 0, 0, 0], ["Cr", "2a", 0, 0.6597, 0], ["P", "4c", 0.0536, 0.3269, 0.1654], ["Se", "4c", 0.2347, 0.8205, 0.2441], ["Se", "4c", 0.2422, 0.502, 0.246], ["Se", "4c", 0.2383, 0.658, 0.7549]], "relaxed_in": "r²SCAN+rVV10", "before_relaxation": {"source": "a calculated one from the Materials Project", "space_group": "C2", "cell": {"a": 6.257, "b": 10.829, "c": 7.163, "beta": 106.33}, "sites": [["Cu", "2a", 0, 0, 0], ["Cr", "2a", 0, 0.6625, 0], ["P", "4c", 0.0521, 0.3291, 0.1614], ["Se", "4c", 0.2304, 0.8215, 0.2381], ["Se", "4c", 0.2375, 0.506, 0.2386], ["Se", "4c", 0.2384, 0.6603, 0.7617]]}}, "values": {"formation_energy_eV_per_atom": -0.336, "energy_above_hull_meV_per_atom": 0, "cohesive_energy_eV_per_atom": 3.45, "band_gap_eV": 0.63, "gap_is_direct": false, "least_direct_gap_eV": 0.83, "density_g_per_cm3": 4.88, "volume_Å3_per_atom": 22.17, "magnetic_order": "ferromagnetic", "kind_of_order_is_decided_in_this_method": false, "net_moment_μB_per_formula_unit": 3.0, "dimensions_of_bonding": 2, "is_polar": true, "nearest_neighbours_Å": {"P–P": 2.2, "P–Se": 2.2, "Cr–Se": 2.56, "Cu–Se": 2.61}, "neighbours": {"Cu": "6 Se (2 at 2.61, 2 at 2.66 and 2 at 2.70 Å) [CuSe₆ octahedron, angles 85 to 99°]", "Cr": "6 Se at 2.56 Å [CrSe₆ octahedron, angles 84 to 97°]", "P": "1 P at 2.20 Å and 3 Se at 2.20 Å", "Se1": "1 P at 2.20 Å, 1 Cr at 2.56 Å and 1 Cu at 2.70 Å", "Se2": "1 P at 2.20 Å, 1 Cr at 2.56 Å and 1 Cu at 2.66 Å", "Se3": "1 P at 2.20 Å, 1 Cr at 2.56 Å and 1 Cu at 2.61 Å"}, "shortest_distances_of_other_pairs_Å": {"Cu–Cr": 3.55}, "lowest_mixture_of_other_formulas": [{"formula": "CrPSe4", "space_group": "C2/m", "share_of_atoms": 0.6, "formation_energy_eV_per_atom": -0.424, "structure_is_by_analogy": true}, {"formula": "Cu3PSe4", "space_group": "Pmn2_1", "share_of_atoms": 0.267, "formation_energy_eV_per_atom": -0.195, "structure_is_from": "the Materials Project"}, {"formula": "PSe", "space_group": "P2_1/c", "share_of_atoms": 0.133, "formation_energy_eV_per_atom": -0.082, "structure_is_from": "the Materials Project"}], "energy_above_that_mixture_meV_per_atom": -19}, "notes_on_the_results": {"notes": ["Another state ties with parallel spins, which are shown by convention.", "The strongest bonds, judged by their lengths, form layers, and the shortest contact between those is Se–Se at 3.90 Å.", "The formation energy is relative to fcc Cu, antiferromagnetic bcc Cr, black P (measured enthalpies usually start from red P or else from white P, which lies higher) and trigonal Se.", "The magnetic order is undecided, since the lowest states are too close to rank with confidence.", "The gap depends on the order: in r²SCAN+rVV10 and on the same k-points, another state, with opposed spins and no net moment, has a gap that is 0.18 eV wider.", "The band gap is indirect, from a point near k = (0.57, 0, −0.68) to a point near k = (0, 0.65, 0.49). Both edges of the gap belong to the majority spin. The least direct gap within one spin lies at a point near k = (0.35, 0.01, −0.35). Here k is in the reciprocal axes of the conventional cell."]}, "run_times": {"relaxation_and_ground_state": ["r²SCAN+rVV10 single point, 3 runs (10 atoms): from 12 s (4×4×4 k-mesh, light settings) to 27 s (45 k-points, spin-polarised) on 4 vCPUs (AMD EPYC), summing to 57 s.", "r²SCAN+rVV10 single point, 8 runs (spin-polarised): from 14 s (20 atoms, 32 k-points, light settings) to 49 s (40 atoms, 16 k-points, light settings) on 16 vCPUs (AMD EPYC), summing to 3.1 min.", "r²SCAN+rVV10 relaxation, 5 runs (spin-polarised): from 19 s (10 atoms, 100 k-points, 2 steps) to 58 s (20 atoms, 96 k-points, 2 steps) on 16 vCPUs (AMD EPYC), summing to 2.8 min.", "r²SCAN+rVV10 single point with band energies, 3 runs (10 atoms, 192 k-points, spin-polarised): from 28 s (bands at 78 k-points) to 48 s (bands at 199 k-points) on 16 vCPUs (AMD EPYC), summing to 1.8 min.", "Together these used 2.1 vCPU-hours."]}}